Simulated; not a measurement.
{"formula": "YSiB", "space_group": "P-6m2", "property": "electric field gradients and quadrupole couplings", "method": {"name": "r²SCAN", "program": "dft", "known_error": "In our tests on 74 crystals, 83 quadrupole couplings of various elements lay typically 10% from the measured ones, and within 25% four times in five, though small ones can be far off."}, "notes": ["The gradients are for atoms at rest. Vzz is the tensor's principal value of largest size."], "caution": "Some of these results are doubtful; see the notes after them.", "structure": {"cell": {"a": 3.555, "c": 4.136}, "sites": [["Y", "1a", 0, 0, 0], ["Si", "1d", "1/3", "2/3", 0.5], ["B", "1f", "2/3", "1/3", 0.5]], "relaxed_in": "r²SCAN", "starting_structure": "a calculated one, made by putting other elements into a structure from the Materials Project or the Crystallography Open Database and relaxing it with the learned potential PET-OMat"}, "values": {"sites": {"Y": {"Vzz_1e21_V_per_m2": 3.35, "asymmetry": 0.0}, "Si": {"Vzz_1e21_V_per_m2": -0.89, "asymmetry": 0.0}, "B": {"Vzz_1e21_V_per_m2": 0.0}}}, "ground_state": {"method": "r²SCAN", "program": "dft", "energy_above_hull_meV_per_atom": 27, "magnetic_order": "none"}, "notes_on_the_results": {"notes": ["At B, Vzz is under 0.005 in size, and is counted as zero.", "At Y and Si, a coarser mesh of k-points may change the gradient by up to a quarter, or by 0.04 × 10²¹ V/m² where it is small."]}, "run_times": {"this_property": ["r²SCAN single point with electric field gradients (3 atoms, 25,947 k-points): 9 s on 16 vCPUs (AMD EPYC).", "r²SCAN single point with electric field gradients (3 atoms, 10,580 k-points): 16 s on 4 vCPUs (AMD EPYC).", "Together these used 3.5 vCPU-minutes."]}}